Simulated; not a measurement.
{"series": "GaN with n Sc on cation sites, in a cell of 48 formula units, as a film at -1% strain", "what_changes": "the number n", "about": "These values are gathered from the members' own records, and the series may have further members that aren't given here. A pair of members is compared in the methods that have both. The methods disagree on it if two put it in opposite orders, each by more than any stated margin, and it's otherwise too close to tell if one is within that margin. Signs are counted likewise. A percentage is null where the mean size is within the margin. Agreement between methods doesn't show that they're right.", "quantities": [{"quantity": "the wurtzite phase's gap, in eV", "methods_and_checks": ["DFT, from structures that the learned potential PET-MAD proposed. Each semilocal functional has its own relaxations, and any other method is a single point on those of r²SCAN+rVV10. A film is a bulk cell, strained from its own composition's stress-free wurtzite phase. The gap counts a defect's level. The nearest checks against measurements follow. The HSE06 gap, against AlScN, AlBN, AlYN and ZnMgO films: 12% off on 13 values (mark 10%); the changes are 39% off; 7 of 8 go the right way. This missed our marks."], "members": [{"member": "n = 0 (Ga48N48)", "r²SCAN+rVV10": 2.41, "r²SCAN": 2.41, "PBEsol": 1.93, "LDA": 2.16, "HSE06": 3.32, "G₀W₀@r²SCAN": 3.67}, {"member": "n = 4 (Ga44Sc4N48)", "r²SCAN+rVV10": 2.63, "r²SCAN": 2.63, "PBEsol": 2.15, "LDA": 2.38, "HSE06": 3.51}, {"member": "n = 8 (Ga40Sc8N48)", "r²SCAN+rVV10": 2.84, "r²SCAN": 2.84, "PBEsol": 2.38, "LDA": 2.6, "HSE06": 3.7}, {"member": "n = 12 (Ga36Sc12N48)", "r²SCAN+rVV10": 2.97, "r²SCAN": 2.98, "PBEsol": 2.52, "LDA": 2.73, "HSE06": 3.81}, {"member": "n = 16 (Ga32Sc16N48)", "r²SCAN+rVV10": 3.07, "r²SCAN": 3.07, "PBEsol": 2.62, "LDA": 2.82, "HSE06": 3.89}, {"member": "n = 20 (Ga28Sc20N48)", "r²SCAN+rVV10": 3.16, "r²SCAN": 3.17, "PBEsol": 2.72, "LDA": 2.89, "HSE06": 3.97}, {"member": "n = 24 (Ga24Sc24N48)", "r²SCAN+rVV10": 3.22, "r²SCAN": 3.25, "PBEsol": 2.77, "LDA": 2.9, "HSE06": 4.01}], "agreement": {"margin": 0.03, "all methods": {"on_each_member's_sign": {"agree": 7, "disagree": 0}, "on_each_pair's_order": {"agree": 20, "disagree": 0, "too_close_to_tell": 1}}, "r²SCAN against r²SCAN+rVV10": {"on_each_member's_sign": {"agree": 7, "disagree": 0}, "on_each_pair's_order": {"agree": 21, "disagree": 0}, "mean_difference": 0.00714, "mean_absolute_difference_as_percent_of_the_mean_size": 0.2, "mean_absolute_difference_in_changes_between_members_as_percent_of_their_mean_size": 3.2}, "PBEsol against r²SCAN+rVV10": {"on_each_member's_sign": {"agree": 7, "disagree": 0}, "on_each_pair's_order": {"agree": 21, "disagree": 0}, "mean_difference": -0.459, "mean_absolute_difference_as_percent_of_the_mean_size": 15.8, "mean_absolute_difference_in_changes_between_members_as_percent_of_their_mean_size": 5.1}, "LDA against r²SCAN+rVV10": {"on_each_member's_sign": {"agree": 7, "disagree": 0}, "on_each_pair's_order": {"agree": 20, "disagree": 0, "too_close_to_tell": 1}, "mean_difference": -0.26, "mean_absolute_difference_as_percent_of_the_mean_size": 9.0, "mean_absolute_difference_in_changes_between_members_as_percent_of_their_mean_size": 8.1}, "HSE06 against r²SCAN+rVV10": {"on_each_member's_sign": {"agree": 7, "disagree": 0}, "on_each_pair's_order": {"agree": 21, "disagree": 0}, "mean_difference": 0.844, "mean_absolute_difference_as_percent_of_the_mean_size": 29.1, "mean_absolute_difference_in_changes_between_members_as_percent_of_their_mean_size": 14.5}}}, {"quantity": "the barrier to uniform reversal by the layered hexagonal structure, in meV per formula unit", "methods_and_checks": ["DFT, from structures that the learned potential PET-MAD proposed. Each semilocal functional has its own relaxations, and any other method is a single point on those of r²SCAN+rVV10. A film is a bulk cell, strained from its own composition's stress-free wurtzite phase. A barrier is its top over the starting state, so it leaves out the larger climb from any lower structure on the way. Barriers have no measured values. The nearest checks against measurements follow, for r²SCAN+rVV10. The steepest slope of a uniform reversal's energy against its polarisation, in stress-free cells, against alloy films' coercive fields: 4.0 times as large on 9 values (mark 50%). This missed our marks. In clamped AlScN it's 6 times. Films switch by nuclei and moving walls. That slope's relative changes, against those of coercive fields: the changes are 39% off; 12 of 14 go the right way. This met our marks."], "members": [{"member": "n = 0 (Ga48N48)", "r²SCAN+rVV10": 642.7, "r²SCAN": 628.0, "PBEsol": 612.7, "LDA": 645.7, "HSE06": 636.0, "RPA@r²SCAN": 656.4}, {"member": "n = 4 (Ga44Sc4N48)", "r²SCAN+rVV10": 570.0, "r²SCAN": 557.5, "PBEsol": 541.6, "LDA": 569.9, "HSE06": 565.8}, {"member": "n = 8 (Ga40Sc8N48)", "r²SCAN+rVV10": 506.9, "r²SCAN": 498.9, "PBEsol": 480.8, "LDA": 504.1, "HSE06": 507.4}, {"member": "n = 12 (Ga36Sc12N48)", "r²SCAN+rVV10": 444.5, "r²SCAN": 440.7, "PBEsol": 420.7, "LDA": 438.7, "HSE06": 448.3}, {"member": "n = 16 (Ga32Sc16N48)", "r²SCAN+rVV10": 380.7, "r²SCAN": 381.8, "PBEsol": 359.6, "LDA": 372.1, "HSE06": 387.6}, {"member": "n = 20 (Ga28Sc20N48)", "r²SCAN+rVV10": 319.6, "r²SCAN": 325.8, "PBEsol": 300.7, "LDA": 306.1, "HSE06": 329.0}, {"member": "n = 24 (Ga24Sc24N48)", "r²SCAN+rVV10": 228.0, "r²SCAN": 244.0, "PBEsol": 211.9, "LDA": 200.5, "HSE06": 238.8}], "agreement": {"margin": 2.0, "all methods": {"on_each_member's_sign": {"agree": 7, "disagree": 0}, "on_each_pair's_order": {"agree": 21, "disagree": 0}}, "r²SCAN against r²SCAN+rVV10": {"on_each_member's_sign": {"agree": 7, "disagree": 0}, "on_each_pair's_order": {"agree": 21, "disagree": 0}, "mean_difference": -2.24, "mean_absolute_difference_as_percent_of_the_mean_size": 2.0, "mean_absolute_difference_in_changes_between_members_as_percent_of_their_mean_size": 7.4}, "PBEsol against r²SCAN+rVV10": {"on_each_member's_sign": {"agree": 7, "disagree": 0}, "on_each_pair's_order": {"agree": 21, "disagree": 0}, "mean_difference": -23.5, "mean_absolute_difference_as_percent_of_the_mean_size": 5.3, "mean_absolute_difference_in_changes_between_members_as_percent_of_their_mean_size": 3.5}, "LDA against r²SCAN+rVV10": {"on_each_member's_sign": {"agree": 7, "disagree": 0}, "on_each_pair's_order": {"agree": 21, "disagree": 0}, "mean_difference": -7.9, "mean_absolute_difference_as_percent_of_the_mean_size": 2.0, "mean_absolute_difference_in_changes_between_members_as_percent_of_their_mean_size": 6.6}, "HSE06 against r²SCAN+rVV10": {"on_each_member's_sign": {"agree": 7, "disagree": 0}, "on_each_pair's_order": {"agree": 21, "disagree": 0}, "mean_difference": 2.93, "mean_absolute_difference_as_percent_of_the_mean_size": 1.4, "mean_absolute_difference_in_changes_between_members_as_percent_of_their_mean_size": 4.6}}}, {"quantity": "the barrier on the lowest free path found, in meV per formula unit", "methods_and_checks": ["DFT, from structures that the learned potential PET-MAD proposed. Each semilocal functional has its own relaxations, and any other method is a single point on those of r²SCAN+rVV10. A film is a bulk cell, strained from its own composition's stress-free wurtzite phase. A barrier is its top over the starting state, so it leaves out the larger climb from any lower structure on the way. On a free path the rows of atoms needn't reverse in step, so its barrier depends on the cell's size. The main method is r²SCAN+rVV10. The other methods have only the saddle that is highest in the main one. Barriers have no measured values. The nearest checks against measurements follow, for r²SCAN+rVV10. The steepest slope of a uniform reversal's energy against its polarisation, in stress-free cells, against alloy films' coercive fields: 4.0 times as large on 9 values (mark 50%). This missed our marks. In clamped AlScN it's 6 times. Films switch by nuclei and moving walls. That slope's relative changes, against those of coercive fields: the changes are 39% off; 12 of 14 go the right way. This met our marks."], "members": [{"member": "n = 0 (Ga48N48)", "r²SCAN+rVV10": 134.7, "r²SCAN": 127.6, "PBEsol": 126.5, "LDA": 135.4, "HSE06": 125.4}, {"member": "n = 4 (Ga44Sc4N48)", "r²SCAN+rVV10": 114.5, "r²SCAN": 108.0, "PBEsol": 106.6, "LDA": 114.0, "HSE06": 105.5}, {"member": "n = 8 (Ga40Sc8N48)", "r²SCAN+rVV10": 109.9, "r²SCAN": 103.6, "PBEsol": 102.3, "LDA": 109.5, "HSE06": 101.0}, {"member": "n = 12 (Ga36Sc12N48)", "r²SCAN+rVV10": 101.8, "r²SCAN": 96.1, "PBEsol": 94.7, "LDA": 101.3, "HSE06": 93.6}, {"member": "n = 16 (Ga32Sc16N48)", "r²SCAN+rVV10": 90.3, "r²SCAN": 84.9, "PBEsol": 84.1, "LDA": 89.5, "HSE06": 82.2}, {"member": "n = 20 (Ga28Sc20N48)", "r²SCAN+rVV10": 79.6, "r²SCAN": 76.0, "PBEsol": 74.0, "LDA": 78.5, "HSE06": 74.3}, {"member": "n = 24 (Ga24Sc24N48)", "r²SCAN+rVV10": 74.1, "r²SCAN": 72.2, "PBEsol": 69.0, "LDA": 70.2, "HSE06": 70.2}], "agreement": {"margin": 2.0, "all methods": {"on_each_member's_sign": {"agree": 7, "disagree": 0}, "on_each_pair's_order": {"agree": 21, "disagree": 0}}, "r²SCAN against r²SCAN+rVV10": {"on_each_member's_sign": {"agree": 7, "disagree": 0}, "on_each_pair's_order": {"agree": 21, "disagree": 0}, "mean_difference": -5.21, "mean_absolute_difference_as_percent_of_the_mean_size": 5.2, "mean_absolute_difference_in_changes_between_members_as_percent_of_their_mean_size": 8.2}, "PBEsol against r²SCAN+rVV10": {"on_each_member's_sign": {"agree": 7, "disagree": 0}, "on_each_pair's_order": {"agree": 21, "disagree": 0}, "mean_difference": -6.81, "mean_absolute_difference_as_percent_of_the_mean_size": 6.8, "mean_absolute_difference_in_changes_between_members_as_percent_of_their_mean_size": 5.6}, "LDA against r²SCAN+rVV10": {"on_each_member's_sign": {"agree": 7, "disagree": 0}, "on_each_pair's_order": {"agree": 21, "disagree": 0}, "mean_difference": -0.929, "mean_absolute_difference_as_percent_of_the_mean_size": 1.1, "mean_absolute_difference_in_changes_between_members_as_percent_of_their_mean_size": 5.7}, "HSE06 against r²SCAN+rVV10": {"on_each_member's_sign": {"agree": 7, "disagree": 0}, "on_each_pair's_order": {"agree": 21, "disagree": 0}, "mean_difference": -7.53, "mean_absolute_difference_as_percent_of_the_mean_size": 7.5, "mean_absolute_difference_in_changes_between_members_as_percent_of_their_mean_size": 9.0}}}, {"quantity": "the polarisation that reverses by the layered hexagonal structure, in μC/cm²", "methods_and_checks": ["DFT, from structures that the learned potential PET-MAD proposed. Each semilocal functional has its own relaxations, and any other method is a single point on those of r²SCAN+rVV10. A film is a bulk cell, strained from its own composition's stress-free wurtzite phase. The nearest checks against measurements follow, for r²SCAN+rVV10. The polarisation, against the remanent one of AlScN, AlBN, AlYN, AlGdN, GaScN and ZnMgO films: 7% off on 15 values (mark 10%); the changes are 37% off; 6 of 6 go the right way. This met our marks."], "members": [{"member": "n = 0 (Ga48N48)", "r²SCAN+rVV10": 138.2, "r²SCAN": 137.6, "PBEsol": 137.6, "LDA": 140.8}, {"member": "n = 4 (Ga44Sc4N48)", "r²SCAN+rVV10": 134.6, "r²SCAN": 133.9, "PBEsol": 134.3, "LDA": 137.1}, {"member": "n = 8 (Ga40Sc8N48)", "r²SCAN+rVV10": 130.6, "r²SCAN": 130.0, "PBEsol": 130.5, "LDA": 133.1}, {"member": "n = 12 (Ga36Sc12N48)", "r²SCAN+rVV10": 126.1, "r²SCAN": 125.7, "PBEsol": 126.2, "LDA": 128.6}, {"member": "n = 16 (Ga32Sc16N48)", "r²SCAN+rVV10": 121.7, "r²SCAN": 121.6, "PBEsol": 121.9, "LDA": 124.0}, {"member": "n = 20 (Ga28Sc20N48)", "r²SCAN+rVV10": 117.1, "r²SCAN": 117.3, "PBEsol": 117.4, "LDA": 119.0}, {"member": "n = 24 (Ga24Sc24N48)", "r²SCAN+rVV10": 108.2, "r²SCAN": 109.6, "PBEsol": 108.5, "LDA": 108.0}], "agreement": {"margin": 0.3, "all methods": {"on_each_member's_sign": {"agree": 7, "disagree": 0}, "on_each_pair's_order": {"agree": 21, "disagree": 0}}, "r²SCAN against r²SCAN+rVV10": {"on_each_member's_sign": {"agree": 7, "disagree": 0}, "on_each_pair's_order": {"agree": 21, "disagree": 0}, "mean_difference": -0.114, "mean_absolute_difference_as_percent_of_the_mean_size": 0.5, "mean_absolute_difference_in_changes_between_members_as_percent_of_their_mean_size": 6.3}, "PBEsol against r²SCAN+rVV10": {"on_each_member's_sign": {"agree": 7, "disagree": 0}, "on_each_pair's_order": {"agree": 21, "disagree": 0}, "mean_difference": -0.0143, "mean_absolute_difference_as_percent_of_the_mean_size": 0.2, "mean_absolute_difference_in_changes_between_members_as_percent_of_their_mean_size": 3.1}, "LDA against r²SCAN+rVV10": {"on_each_member's_sign": {"agree": 7, "disagree": 0}, "on_each_pair's_order": {"agree": 21, "disagree": 0}, "mean_difference": 2.01, "mean_absolute_difference_as_percent_of_the_mean_size": 1.7, "mean_absolute_difference_in_changes_between_members_as_percent_of_their_mean_size": 7.3}}}]}